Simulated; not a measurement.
{"formula": "NaN3", "space_group": "R-3m", "property": "electric field gradients and quadrupole couplings", "method": {"name": "r²SCAN", "program": "dft", "known_error": "In our tests on 74 crystals, 83 quadrupole couplings of various elements lay typically 10% from the measured ones, and within 25% four times in five, though small ones can be far off."}, "notes": ["The gradients are for atoms at rest. Vzz is the tensor's principal value of largest size. A coupling is the size of eQVzz/h, for the isotope's tabulated quadrupole moment Q (Stone, IAEA, INDC(NDS)-0833, 2021). A site's number counts its element's sites in the structure's order.", "The remaining notes are on the crystal's structure and ground state.", "r²SCAN makes azides too stable beside N₂. So an azide can seem stable though the real one would release energy by giving off N₂.", "The gap in r²SCAN is typically 20 to 30% too narrow, by our tests."], "values": {"sites": {"Na": {"Vzz_1e21_V_per_m2": 0.188, "asymmetry": 0.0, "Vzz_axis": "along c", "isotope": "23Na", "quadrupole_coupling_size_MHz": 0.472, "highest_NQR_line_MHz": 0.236}, "N1": {"Vzz_1e21_V_per_m2": -1.56, "asymmetry": 0.0, "isotope": "14N", "quadrupole_coupling_size_MHz": 0.773, "highest_NQR_line_MHz": 0.58}, "N2": {"Vzz_1e21_V_per_m2": 4.51, "asymmetry": 0.0, "isotope": "14N", "quadrupole_coupling_size_MHz": 2.23, "highest_NQR_line_MHz": 1.67}}}, "structure": {"cell": {"a": 3.61, "c": 15.251}, "sites": [["Na", "3a", 0, 0, 0], ["N", "3b", 0, 0, 0.5], ["N", "6c", 0, 0, 0.4231]], "relaxed_in": "r²SCAN", "starting_structure": "a measured one from the Crystallography Open Database"}, "ground_state": {"method": "r²SCAN", "program": "dft", "energy_above_hull_meV_per_atom": 0, "magnetic_order": "none"}, "run_times": {"this_property": ["r²SCAN single point with electric field gradients (4 atoms, 700 k-points): 3 s on 4 vCPUs (AMD EPYC)."]}}